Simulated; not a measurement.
{"formula": "Ca2Pd4Al3", "space_group": "Cmce", "property": "relaxed structure and formation energy", "method": {"name": "r²SCAN", "program": "dft", "known_error": "On alloys and other crystals with few anions or none in our tests, it missed measured formation enthalpies by 0.05 eV per atom and volumes by 1.5% on average. Its competing phases and elements may have used any of our builds. Put on one zero, their energies agreed within 0.13 meV per atom in nine of ten, but about one magnetic run in fifty ended in another state."}, "notes": ["A learned potential took the relaxation's first steps, and DFT finished it. No distortion of lower symmetry was looked for, except any that an order of spins or orbitals brings, so the crystal may be unstable against one.", "The hull is built from a list of measured and predicted phases of these elements, in the same method. Most of those were relaxed by a learned potential and then loosely by DFT, which in a few left the potential's cell as it was.", "In our tests the cohesive energies of 22 transition metals missed by 0.4 eV per atom on average, and a compound carries its elements' errors in proportion.", "The states at the Fermi level are averaged over about 0.1 eV.", "A label such as Pd1 counts that element's sites, in the structure's order.", "The formation energy is relative to fcc Ca, fcc Pd (ferromagnetic in r²SCAN, unlike the real metal; the moments lower that metal by about 10 meV per Pd atom) and fcc Al.", "Our list of phases has no other structure of this formula, so none was compared."], "structure": {"cell": {"a": 5.67, "b": 15.255, "c": 7.496}, "sites": [["Ca", "8f", 0, 0.1059, 0.4123], ["Pd", "8e", 0.25, 0.4361, 0.25], ["Pd", "8f", 0, 0.1823, 0.019], ["Al", "4a", 0, 0, 0], ["Al", "8e", 0.25, 0.2711, 0.25]], "relaxed_in": "r²SCAN", "before_relaxation": {"source": "a calculated one from the Alexandria database", "space_group": "Cmce", "cell": {"a": 5.73, "b": 15.28, "c": 7.551}, "sites": [["Ca", "8f", 0, 0.1061, 0.4124], ["Pd", "8e", 0.25, 0.4371, 0.25], ["Pd", "8f", 0, 0.182, 0.02], ["Al", "4a", 0, 0, 0], ["Al", "8e", 0.25, 0.271, 0.25]]}}, "values": {"formation_energy_eV_per_atom": -0.839, "energy_above_hull_meV_per_atom": 10, "cohesive_energy_eV_per_atom": 4.32, "band_gap_eV": 0.0, "states_at_fermi_level_per_eV_per_atom": 0.39, "unenhanced_sommerfeld_coefficient_mJ_per_K2_per_mol_of_atoms": 0.92, "density_g_per_cm3": 6.01, "volume_Å3_per_atom": 18.01, "magnetic_order": "none", "dimensions_of_bonding": 3, "is_polar": false, "nearest_neighbours_Å": {"Pd–Al": 2.52, "Ca–Pd": 2.97}, "neighbours": {"Ca": "8 Pd at 2.97 to 3.33 Å, 7 Al at 3.14 to 3.49 Å and 3 Ca (1 at 3.49 and 2 at 3.74 Å)", "Pd1": "3 Al (1 at 2.52 and 2 at 2.54 Å), 4 Pd (2 at 2.84 and 2 at 3.06 Å) and 4 Ca (2 at 2.97 and 2 at 3.19 Å)", "Pd2": "5 Al (2 at 2.57, 2 at 2.62 and 1 at 2.78 Å), 2 Pd at 3.06 Å and 4 Ca (2 at 3.11, 1 at 3.17 and 1 at 3.33 Å)", "Al1": "6 Pd (4 at 2.54 and 2 at 2.78 Å) and 6 Ca (4 at 3.33 and 2 at 3.49 Å) [icosahedron]", "Al2": "5 Pd (1 at 2.52, 2 at 2.57 and 2 at 2.62 Å), 2 Al at 2.84 Å and 4 Ca (2 at 3.14 and 2 at 3.45 Å)"}, "lowest_mixture_of_other_formulas": [{"formula": "Ca2Pd2Al", "space_group": "C2/c", "share_of_atoms": 0.556, "formation_energy_eV_per_atom": -0.787, "structure_is_from": "the Materials Project"}, {"formula": "PdAl", "space_group": "P2_13", "share_of_atoms": 0.444, "formation_energy_eV_per_atom": -0.926, "structure_is_from": "the Materials Project"}], "energy_above_that_mixture_meV_per_atom": 10}, "notes_on_the_results": {"notes": ["The relaxed crystal is itself among the listed phases, one from Alexandria.", "No lower state came from starting with parallel spins."]}, "run_times": {"relaxation_and_ground_state": ["The learned potential PET-MAD, first guess at the structure, which DFT may not use (18 atoms): 13 s on 4 vCPUs (Intel Xeon).", "r²SCAN single point, 5 runs (18 atoms): from 14 s (36 k-points, spin-polarised) to 61 s (320 k-points) on 4 vCPUs, summing to 2.4 min.", "r²SCAN relaxation (18 atoms, 120 k-points, 5 steps): 35 s on 4 vCPUs (AMD EPYC).", "r²SCAN single point with band energies (18 atoms, 160 k-points, bands at 134 k-points): 3 s on one H100 GPU.", "Together these used 13 vCPU-minutes and 3 s of an H100."]}}